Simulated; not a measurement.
{"formula": "Ti5Pd5Cu2", "space_group": "C2/m", "property": "relaxed structure and formation energy", "method": {"name": "r²SCAN", "program": "dft", "known_error": "On alloys and other crystals with few anions or none in our tests, it missed measured formation enthalpies by 0.05 eV per atom and volumes by 1.5% on average. Its competing phases and elements may have used any of our builds. Put on one zero, their energies agreed within 0.13 meV per atom in nine of ten, but about one magnetic run in fifty ended in another state."}, "notes": ["A learned potential took the relaxation's first steps, and DFT finished it. No distortion of lower symmetry was looked for, except any that an order of spins or orbitals brings, so the crystal may be unstable against one.", "The hull is built from a list of measured and predicted phases of these elements, in the same method. Most of those were relaxed by a learned potential and then loosely by DFT, which in a few left the potential's cell as it was.", "In our tests the cohesive energies of 22 transition metals missed by 0.4 eV per atom on average, and a compound carries its elements' errors in proportion.", "The states at the Fermi level are averaged over about 0.1 eV.", "A label such as Ti1 counts that element's sites, in the structure's order.", "The formation energy is relative to ω-Ti (lower in r²SCAN than its usual form), fcc Pd (ferromagnetic in r²SCAN, unlike the real metal; the moments lower that metal by about 10 meV per Pd atom) and fcc Cu.", "Our list of phases has no other structure of this formula, so none was compared."], "structure": {"cell": {"a": 12.754, "b": 3.274, "c": 9.258, "beta": 112.56}, "sites": [["Ti", "2a", 0, 0, 0], ["Ti", "4i", 0.1598, 0, 0.4938], ["Ti", "4i", 0.2558, 0, 0.2359], ["Pd", "2d", 0, 0.5, 0.5], ["Pd", "4i", 0.3474, 0, 0.0174], ["Pd", "4i", 0.4086, 0, 0.749], ["Cu", "4i", 0.0762, 0, 0.7399]], "relaxed_in": "r²SCAN", "before_relaxation": {"source": "a calculated one from the Alexandria database", "space_group": "C2/m", "cell": {"a": 12.845, "b": 3.314, "c": 9.338, "beta": 112.99}, "sites": [["Ti", "2a", 0, 0, 0], ["Ti", "4i", 0.1605, 0, 0.4941], ["Ti", "4i", 0.2559, 0, 0.2363], ["Pd", "2d", 0, 0.5, 0.5], ["Pd", "4i", 0.347, 0, 0.0168], ["Pd", "4i", 0.4076, 0, 0.749], ["Cu", "4i", 0.0759, 0, 0.7401]]}}, "values": {"formation_energy_eV_per_atom": -0.449, "energy_above_hull_meV_per_atom": 61, "cohesive_energy_eV_per_atom": 4.76, "band_gap_eV": 0.0, "states_at_fermi_level_per_eV_per_atom": 0.58, "unenhanced_sommerfeld_coefficient_mJ_per_K2_per_mol_of_atoms": 1.36, "density_g_per_cm3": 8.36, "volume_Å3_per_atom": 14.87, "magnetic_order": "none", "dimensions_of_bonding": 3, "is_polar": false, "nearest_neighbours_Å": {"Ti–Pd": 2.6, "Pd–Cu": 2.63, "Ti–Cu": 2.64}, "neighbours": {"Ti1": "8 Pd (4 at 2.60 and 4 at 2.71 Å), 2 Cu at 2.92 Å and 4 Ti (2 at 3.15 and 2 at 3.27 Å)", "Ti2": "5 Pd (2 at 2.63, 2 at 2.64 and 1 at 3.15 Å), 7 Ti at 2.79 to 3.27 Å and 2 Cu at 2.86 and 2.96 Å", "Ti3": "2 Cu at 2.64 Å, 6 Pd (5 at 2.70 to 2.75 and 1 at 3.14 Å) and 6 Ti at 2.83 to 3.27 Å", "Pd1": "4 Cu at 2.63 Å, 6 Ti (4 at 2.63 and 2 at 3.14 Å) and 2 Pd at 2.96 Å", "Pd2": "5 Ti (2 at 2.60, 1 at 2.70 and 2 at 2.75 Å), 2 Cu at 2.65 Å and 4 Pd (1 at 2.88, 2 at 2.89 and 1 at 3.03 Å)", "Pd3": "7 Ti (2 at 2.64, 4 at 2.71 and 1 at 3.15 Å), 2 Cu at 2.72 Å and 3 Pd (1 at 2.88, 1 at 2.96 and 1 at 3.03 Å)", "Cu": "6 Pd (2 at 2.63, 2 at 2.65 and 2 at 2.72 Å) and 5 Ti at 2.64 to 2.96 Å"}, "shortest_distances_of_other_pairs_Å": {"Cu–Cu": 3.27}, "lowest_mixture_of_other_formulas": [{"formula": "Ti2Pd3Cu", "space_group": "P4mm", "share_of_atoms": 0.5, "formation_energy_eV_per_atom": -0.566, "structure_is_by_analogy": true}, {"formula": "Ti2Pd", "space_group": "I4/mmm", "share_of_atoms": 0.25, "formation_energy_eV_per_atom": -0.453, "structure_is_from": "the Materials Project"}, {"formula": "TiPdCu", "space_group": "Pnma", "share_of_atoms": 0.25, "formation_energy_eV_per_atom": -0.456, "structure_is_by_analogy": true}], "energy_above_that_mixture_meV_per_atom": 61}, "notes_on_the_results": {"notes": ["No lower state came from starting with parallel or opposed spins."]}, "run_times": {"relaxation_and_ground_state": ["The learned potential PET-MAD, first guess at the structure, which DFT may not use (12 atoms): 20 s on 4 vCPUs (Intel Xeon).", "r²SCAN single point, 3 runs (12 atoms): from 16 s (225 k-points, light settings) to 43 s (54 k-points, spin-polarised) on 4 vCPUs, summing to 89 s.", "r²SCAN single point, 9 runs: from 8 s (12 atoms, 225 k-points, spin-polarised, light settings) to 38 s (24 atoms, 120 k-points, spin-polarised, light settings) on 16 vCPUs, summing to 2.7 min.", "r²SCAN relaxation (12 atoms, 225 k-points, 7 steps): 34 s on 16 vCPUs (Intel Xeon).", "r²SCAN single point with band energies (12 atoms, 288 k-points, bands at 314 k-points): 18 s on 16 vCPUs (AMD EPYC).", "Together these used 65 vCPU-minutes."]}}